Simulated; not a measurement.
{"formula": "CuAlTeSe", "space_group": "Cc", "property": "orbital make-up of the electronic states", "method": {"name": "r²SCAN, with Löwdin's projections of the states", "program": "our DFT code", "known_error": "In our tests on 61 crystals, our DFT code and VASP agreed within 0.05 eV on a centre and 1 point on a share nine times in ten, but another choice of orbitals often changes a share by 10 to 60% of itself, and typically moves a centre by 0.1 eV, or by 0.3 for an early metal's d and 0.7 for a metal's p."}, "notes": ["Our DFT code projects the states on free atoms' orbitals, made orthogonal by Löwdin's method, and our own script averages over energy, so counts and shares are approximate.", "A shell's centre is the mean energy of the middle 80% of its filled states, over all its element's atoms, and its marks are the means around their 10% and 90% points. Its count includes its share of the bonds, so a formally empty shell has one too.", "Energies are from the valence-band top, and states are counted down to −12 eV, or −17 for Al 3p, Te 5s, Te 5p and Se 4p. A shell may have gaps between its marks, so its centre is a mean and needn't be a level. Weight in a distant band can pull a mark far out, and the centre too.", "The shares of the highest filled and the lowest empty state are means over any states that are degenerate with them. Those within 0.3 eV can differ, since a flatter band nearby can outweigh that state.", "These states are calculated without spin–orbit coupling, which would split Se 4p and Te 5p.", "The remaining notes are on the crystal's structure and ground state.", "r²SCAN puts Cu's and Ag's filled d levels too high, so such a compound's gap is typically 0.6 to 1.1 eV too narrow, and can close."], "caution": "Some of these results are doubtful; see the notes after them.", "values": {"filled_shells": {"Cu 3d": {"electrons_per_atom": 9.8, "centre_eV": -1.84, "lower_mark_eV": -3.4, "upper_mark_eV": -0.8}, "Al 3p": {"electrons_per_atom": 1.7, "centre_eV": null, "lower_mark_eV": null, "upper_mark_eV": -1.8}, "Te 5s": {"electrons_per_atom": 1.7, "centre_eV": -11.76, "lower_mark_eV": -12.1, "upper_mark_eV": -8.0}, "Te 5p": {"electrons_per_atom": 4.5, "centre_eV": -3.19, "lower_mark_eV": -5.6, "upper_mark_eV": -0.7}, "Se 4p": {"electrons_per_atom": 4.7, "centre_eV": -3.99, "lower_mark_eV": -6.1, "upper_mark_eV": -1.3}}, "shares_within_0.3_eV_of_the_valence_band_top_percent": {"Cu 3d": 41, "Te 5p": 32, "Se 4p": 20, "Al 3p": 2, "the rest": 4}, "shares_within_0.3_eV_of_the_conduction_band_bottom_percent": {"Te 5s": 12, "Te 5p": 7, "Se 4p": 6, "Al 3p": 2, "Cu 3d": 1, "the rest": 73}, "shares_of_the_highest_filled_state_percent": {"Cu 3d": 41, "Te 5p": 29, "Se 4p": 27, "the rest": 3}, "shares_of_the_lowest_empty_state_percent": {"Te 5s": 14, "Te 5p": 3, "Se 4p": 3, "Al 3p": 1, "the rest": 78}}, "structure": {"cell": {"a": 8.228, "b": 8.224, "c": 7.036, "beta": 125}, "sites": [["Cu", "4a", 0, 0.1374, 0], ["Al", "4a", 0.0245, 0.3869, 0.499], ["Te", "4a", 0.1355, 0.1218, 0.7498], ["Se", "4a", 0.1385, 0.3758, 0.2491]], "relaxed_in": "r²SCAN", "starting_structure": "a calculated one from the Open Quantum Materials Database"}, "ground_state": {"method": "r²SCAN", "program": "our DFT code", "energy_above_hull_meV_per_atom": 16, "magnetic_order": "none"}, "notes_on_the_results": {"notes": ["Part of Al 3p lies far down, among the s bands, which pull its lower mark down to −13.4 eV, and can pull its centre too, which comes out at −5.90 eV, so neither is given as a value.", "The rest of the states lies in shells that aren't named, such as most elements' outer s, or in no orbital, as between the atoms. At the conduction-band bottom it is so large that the named shells are a poor description. Most metals' empty p shells aren't projected on, so their neighbours' counts and shares take in part of that weight."]}, "run_times": {"this_property": ["Our DFT code, r²SCAN single point with density of states (8 atoms, 5×5×5 k-mesh, 1,210-point k-mesh for the density of states): 35 s on 16 vCPUs (AMD EPYC)."]}}